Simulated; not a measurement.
{"formula": "Sr2Ag7In12", "space_group": "P-6", "property": "orbital make-up of the electronic states", "method": {"name": "r²SCAN, with Löwdin's projections of the states", "program": "our DFT code", "known_error": "In our tests on 61 crystals, our DFT code and VASP agreed within 0.05 eV on a centre and 1 point on a share nine times in ten, but another choice of orbitals often changes a share by 10 to 60% of itself, and typically moves a centre by 0.1 eV, or by 0.3 for an early metal's d and 0.7 for a metal's p."}, "notes": ["Our DFT code projects the states on free atoms' orbitals, made orthogonal by Löwdin's method, and our own script averages over energy, so counts and shares are approximate.", "A shell's centre is the mean energy of the middle 80% of its filled states, over all its element's atoms, and its marks are the means around their 10% and 90% points. Its count includes its share of the bonds, so a formally empty shell has one too.", "Energies are from the Fermi level, and states are counted down to −12 eV, or −17 for In 5s and In 5p. A shell may have gaps between its marks, so its centre is a mean and needn't be a level. Weight in a distant band can pull a mark far out, and the centre too.", "Densities of states are of both spins, and are converged to about 5%, except beside narrow peaks and in dips. Those at the Fermi level are averaged over about 0.1 eV, so beside a steep edge they take in its tail.", "The rest of the states lies in shells that aren't named, such as most elements' outer s, or in no orbital, as between the atoms. Most metals' empty p shells aren't projected on, so their neighbours' counts and shares take in part of that weight.", "The empty d shell of Sr is projected on for the shares, and not for the counts.", "The d shell of Sr is wide enough to take in part of the neighbours' states, so its weight at the Fermi level can be too high.", "These states are calculated without spin–orbit coupling, which would split In 5p."], "structure": {"cell": {"a": 11.405, "c": 4.442}, "sites": [["Sr", "1a", 0, 0, 0], ["Sr", "1d", "1/3", "2/3", 0.5], ["Ag", "1e", "2/3", "1/3", 0], ["Ag", "3j", 0.0699, 0.4626, 0], ["Ag", "3k", 0.2434, 0.2096, 0.5], ["In", "3j", 0.1143, 0.7262, 0], ["In", "3j", 0.3824, 0.1801, 0], ["In", "3k", 0.0444, 0.2841, 0.5], ["In", "3k", 0.5353, 0.4251, 0.5]], "relaxed_in": "r²SCAN", "starting_structure": "a calculated one from the Alexandria database"}, "values": {"filled_shells": {"Ag 4d": {"electrons_per_atom": 9.8, "centre_eV": -5.36, "lower_mark_eV": -6.0, "upper_mark_eV": -4.5}, "In 5s": {"electrons_per_atom": 1.3, "centre_eV": -5.35, "lower_mark_eV": -8.4, "upper_mark_eV": -1.3}, "In 5p": {"electrons_per_atom": 2.2, "centre_eV": -3.1, "lower_mark_eV": -7.2, "upper_mark_eV": -0.5}}, "states_at_the_fermi_level_per_eV_per_atom": 0.37, "mean_states_per_eV_per_atom_in_ranges_from_the_fermi_level": {"−1.5 to 0 eV": 0.39, "−0.3 to 0 eV": 0.38, "0 to 0.3 eV": 0.33, "0 to 1.5 eV": 0.34}, "shares_at_the_fermi_level_percent": {"In 5p": 60, "In 5s": 16, "Sr 4d": 10, "Ag 4d": 5, "the rest": 9}, "states_at_the_fermi_level_per_eV_per_atom_of_its_element": {"Sr 4d": 0.38, "Ag 4d": 0.055, "In 5s": 0.1, "In 5p": 0.39}}, "ground_state": {"method": "r²SCAN", "program": "our DFT code", "energy_above_hull_meV_per_atom": 38, "magnetic_order": "none"}, "notes_on_the_results": {"notes": ["Within 1.5 eV of the Fermi level the density of states, per eV and atom and averaged over about 0.1 eV, is highest (0.40) at −1.05 eV. Within 1.5 eV of the Fermi level it is lowest (0.27) at the upper end of that range."]}, "run_times": {"this_property": ["Our DFT code, r²SCAN single point with density of states, 2 runs (21 atoms, 128 k-points, 735-point k-mesh for the density of states): 75 s to 5.6 min each on 16 vCPUs.", "Of these, the runs added for the analysis of the shells (methods run: r²SCAN) used 89 vCPU-minutes.", "Of these, the runs added for the analysis of the Fermi level (methods run: r²SCAN) used 20 vCPU-minutes.", "A calculation may also rest on runs that weren't added for it."]}}